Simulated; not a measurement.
{"material": "amorphous Si₀.₆Ge₀.₄O₁.₄₅N₀.₃₆ on GaN", "family": "amorphous insulators on GaN and silicon carbide", "design": {"channel": "GaN", "host": "Si", "guest": "Ge", "share": 0.4, "nitrogen": 0.2}, "what": "one cell of amorphous Si₀.₆Ge₀.₄O₁.₄₅N₀.₃₆", "formula": "Ge17N16O60Si25", "method": "Quenched from the melt with the learned potential PET-MAD, which also gave the vibrations, and relaxed with its cell in r²SCAN (our DFT code). The gap with vibrations is from one snapshot, so its difference from the gap at rest is noisy. A gap is at Γ. It passes over one filled level for every 20 anions, and up to as many empty ones that are spread over fewer than ten atoms. The optical permittivity is from r²SCAN in VASP.", "check_against_measurements": {"summary": "Barriers for holes were compared with 18 photoemission values from three groups, mostly of simple oxides on GaN. A change of insulator within one group's values was 0.63 eV off, against 1.03 eV for predicting no change, but among the metal oxides alone it was hardly better than predicting no change. Barriers for electrons failed the same check (1.6 eV off, no better than no change), and oxynitrides, the interface's own dipole and the other properties are unchecked.", "properties": {"barrier for holes": {"bar": "missed, with an error in a change of 0.63 eV, where 0.5 was allowed and predicting no change gives 1.03", "least_change_taken_as_resolved": "0.65 eV"}}, "failed": {"barrier for electrons": "an error in a change of 1.63 eV, against a bar of 0.50 and 1.60 for predicting no change"}}, "known_limit": "Against 12 measured cases on GaN and SiC, ten of this method's conduction edges were within about 0.8 eV, as often high as low. MgO's was about 3 eV too low, and that of an oxide of Al and Ti 1.5 eV too high. So a change in the barrier for electrons between insulators was no better than predicting none.", "caveats": ["By our own rule, a cell is partly crystallised if its cations' strongest Bragg peak is over half a perfect crystal's. Glassy ones have 0.15 to 0.4 of it, and some lie between.", "The hybrid's gaps of these glasses can miss those of real films by about 2 eV either way. Silica's is 9.9 eV against a measured 8.9 (Afanas'ev and Stesmans, 2000), and MgO's barriers on GaN are 2.3 eV for holes and 0.1 for electrons, against a measured 1.2 and 2.8 (Supardan and colleagues, 2019)."], "quench_ps": 14.4, "partly_crystallised": false, "density_g_cm3": 3.031, "optical_permittivity_zz": 2.676, "gap_ev": {"r2scan": 3.4, "hse06": 4.436, "dielectric_dependent_pbe0": 6.237, "dielectric_dependent_pbe0_with_vibrations": 6.608}, "cations": {"Ge": {"anions_around": 3.647, "median_bond_angstrom": 1.785}, "Si": {"anions_around": 4.0, "median_bond_angstrom": 1.625}}, "largest_force_left_ev_angstrom": 0.035, "structure_from_learned_potential": {"lattice_angstrom": [[12.009, 0.0, 0.0], [0.0, 12.009, 0.0], [0.0, 0.0, 12.009]], "sites_fractional": [["N", 0.0365, 0.0115, 0.877], ["O", 0.6324, 0.3463, 0.0757], ["N", 0.8601, 0.4689, 0.0702], ["O", 0.4633, 0.0121, 0.1616], ["N", 0.6518, 0.7315, 0.5358], ["O", 0.7459, 0.3653, 0.5351], ["O", 0.9556, 0.9425, 0.0805], ["Si", 0.0203, 0.1855, 0.5674], ["O", 0.2349, 0.6871, 0.1221], ["O", 0.7928, 0.255, 0.3389], ["O", 0.2445, 0.0044, 0.5972], ["N", 0.4108, 0.6754, 0.5128], ["O", 0.8413, 0.0692, 0.7852], ["N", 0.1729, 0.7441, 0.9108], ["Si", 0.0928, 0.2999, 0.7547], ["O", 0.3822, 0.5124, 0.2072], ["Si", 0.7848, 0.761, 0.8671], ["Si", 0.2357, 0.479, 0.845], ["O", 0.0148, 0.5625, 0.536], ["O", 0.3393, 0.3916, 0.8351], ["O", 0.2492, 0.0748, 0.9832], ["Si", 0.4988, 0.3141, 0.3295], ["Si", 0.4873, 0.142, 0.1379], ["Ge", 0.6977, 0.4711, 0.0483], ["Si", 0.5487, 0.6485, 0.4683], ["O", 0.8991, 0.2036, 0.5154], ["Ge", 0.5488, 0.0884, 0.7307], ["O", 0.0551, 0.304, 0.6249], ["O", 0.6766, 0.766, 0.9491], ["Ge", 0.0654, 0.3399, 0.1399], ["Ge", 0.8991, 0.6095, 0.0237], ["Si", 0.7112, 0.4957, 0.5521], ["O", 0.3115, 0.742, 0.3212], ["O", 0.2462, 0.0018, 0.3801], ["O", 0.8222, 0.702, 0.11], ["O", 0.9319, 0.3992, 0.4189], ["Ge", 0.9653, 0.7474, 0.3353], ["O", 0.7993, 0.5615, 0.4719], ["N", 0.5216, 0.6927, 0.7325], ["O", 0.7663, 0.9528, 0.5125], ["Si", 0.9416, 0.9601, 0.2141], ["N", 0.1237, 0.8429, 0.955], ["Ge", 0.3397, 0.2843, 0.736], ["N", 0.9446, 0.3905, 0.0354], ["N", 0.7608, 0.2306, 0.9167], ["Ge", 0.7809, 0.8177, 0.5094], ["O", 0.2066, 0.2246, 0.7517], ["O", 0.0611, 0.9869, 0.2682], ["N", 0.7157, 0.5587, 0.681], ["Si", 0.6946, 0.2308, 0.0435], ["Si", 0.8385, 0.3066, 0.4547], ["Ge", 0.8956, 0.3108, 0.9079], ["Ge", 0.7776, 0.5214, 0.8116], ["O", 0.5855, 0.5222, 0.5071], ["N", 0.9973, 0.231, 0.8335], ["O", 0.1115, 0.1436, 0.4778], ["O", 0.6701, 0.489, 0.906], ["Si", 0.2303, 0.0807, 0.4863], ["O", 0.2213, 0.1182, 0.1983], ["O", 0.8787, 0.8516, 0.8986], ["Ge", 0.3423, 0.0239, 0.7018], ["Si", 0.9262, 0.532, 0.4369], ["O", 0.28, 0.9389, 0.8033], ["O", 0.5185, 0.2079, 0.2508], ["O", 0.254, 0.5443, 0.3855], ["O", 0.5155, 0.2769, 0.4603], ["Si", 0.8646, 0.1985, 0.2392], ["Ge", 0.4001, 0.7164, 0.6612], ["O", 0.5959, 0.1414, 0.0561], ["O", 0.2216, 0.5296, 0.9694], ["O", 0.381, 0.2082, 0.0829], ["O", 0.0187, 0.09, 0.663], ["O", 0.4787, 0.9717, 0.6694], ["Si", 0.7289, 0.1348, 0.8153], ["O", 0.2422, 0.8971, 0.1874], ["Ge", 0.051, 0.7023, 0.5602], ["O", 0.079, 0.7401, 0.6974], ["Si", 0.1932, 0.002, 0.257], ["O", 0.6028, 0.8269, 0.1569], ["O", 0.5748, 0.4175, 0.2896], ["Si", 0.9877, 0.9028, 0.9552], ["O", 0.798, 0.2192, 0.1262], ["O", 0.0388, 0.6295, 0.0535], ["O", 0.662, 0.1795, 0.701], ["Si", 0.2902, 0.6671, 0.432], ["O", 0.6286, 0.0465, 0.8494], ["Si", 0.2199, 0.7695, 0.2267], ["O", 0.3282, 0.1705, 0.497], ["N", 0.3581, 0.3499, 0.3566], ["Ge", 0.483, 0.8867, 0.0822], ["O", 0.1201, 0.4188, 0.8093], ["Si", 0.2511, 0.1702, 0.0778], ["O", 0.1691, 0.4166, 0.2208], ["O", 0.8661, 0.0645, 0.2493], ["N", 0.4119, 0.1538, 0.7509], ["N", 0.6195, 0.5814, 0.1199], ["O", 0.0987, 0.7601, 0.2818], ["O", 0.947, 0.6021, 0.3218], ["O", 0.1583, 0.266, 0.0519], ["Si", 0.382, 0.2929, 0.4878], ["Ge", 0.5252, 0.5431, 0.2339], ["Si", 0.6487, 0.6909, 0.6772], ["Ge", 0.6769, 0.7221, 0.09], ["O", 0.9905, 0.251, 0.2301], ["Ge", 0.213, 0.7243, 0.7613], ["O", 0.8689, 0.4099, 0.8026], ["N", 0.8536, 0.636, 0.8795], ["Si", 0.2854, 0.4535, 0.2881], ["O", 0.8864, 0.8484, 0.2676], ["O", 0.2521, 0.5807, 0.7585], ["O", 0.3576, 0.3533, 0.6065], ["Si", 0.1671, 0.6451, 0.014], ["Ge", 0.1814, 0.9768, 0.9034], ["O", 0.1874, 0.7171, 0.505], ["N", 0.9392, 0.7787, 0.4843], ["Si", 0.9721, 0.0981, 0.7892], ["O", 0.5432, 0.6499, 0.3332], ["O", 0.7395, 0.7742, 0.7398]]}, "structure_after_r2scan": {"lattice_angstrom": [[11.396, 0.084, 0.032], [0.084, 12.382, -0.266], [0.032, -0.266, 12.124]], "sites_fractional": [["N", 0.0502, 0.012, 0.8855], ["O", 0.6178, 0.3547, 0.0697], ["N", 0.8565, 0.472, 0.0724], ["O", 0.4732, 0.02, 0.1757], ["N", 0.6474, 0.7303, 0.5464], ["O", 0.7409, 0.3704, 0.5387], ["O", 0.9618, 0.9355, 0.0852], ["Si", 0.0188, 0.1837, 0.5772], ["O", 0.2505, 0.6904, 0.1156], ["O", 0.7879, 0.2519, 0.345], ["O", 0.2546, 0.009, 0.5794], ["N", 0.4001, 0.6817, 0.5144], ["O", 0.8478, 0.0598, 0.8134], ["N", 0.183, 0.7405, 0.9078], ["Si", 0.1005, 0.2938, 0.7653], ["O", 0.3787, 0.5125, 0.211], ["Si", 0.7914, 0.7554, 0.8736], ["Si", 0.2497, 0.4762, 0.8365], ["O", 0.0065, 0.5691, 0.5315], ["O", 0.3613, 0.3929, 0.8204], ["O", 0.275, 0.0768, 0.9717], ["Si", 0.5092, 0.3247, 0.329], ["Si", 0.4891, 0.1451, 0.1491], ["Ge", 0.6899, 0.4733, 0.0445], ["Si", 0.5442, 0.6508, 0.4741], ["O", 0.8962, 0.212, 0.5214], ["Ge", 0.5727, 0.0802, 0.7027], ["O", 0.0603, 0.2974, 0.6373], ["O", 0.6783, 0.7637, 0.9571], ["Ge", 0.0592, 0.3362, 0.14], ["Ge", 0.9046, 0.6038, 0.0247], ["Si", 0.7023, 0.4966, 0.555], ["O", 0.3069, 0.738, 0.3211], ["O", 0.2575, 0.0153, 0.3642], ["O", 0.8289, 0.6991, 0.1144], ["O", 0.9304, 0.4017, 0.4167], ["Ge", 0.9493, 0.7478, 0.3306], ["O", 0.7845, 0.5577, 0.4677], ["N", 0.512, 0.6965, 0.74], ["O", 0.7488, 0.9553, 0.5647], ["Si", 0.9322, 0.9562, 0.2165], ["N", 0.141, 0.8442, 0.946], ["Ge", 0.3545, 0.2813, 0.7252], ["N", 0.9423, 0.3865, 0.0395], ["N", 0.7548, 0.2361, 0.9188], ["Ge", 0.7681, 0.8271, 0.5284], ["O", 0.2204, 0.2204, 0.7586], ["O", 0.0525, 0.9737, 0.2842], ["N", 0.7142, 0.559, 0.6837], ["Si", 0.6838, 0.2393, 0.0431], ["Si", 0.8378, 0.31, 0.4571], ["Ge", 0.8937, 0.3127, 0.9105], ["Ge", 0.7777, 0.5201, 0.8122], ["O", 0.5697, 0.528, 0.516], ["N", 0.0018, 0.2278, 0.8419], ["O", 0.1081, 0.141, 0.4808], ["O", 0.6627, 0.4918, 0.9043], ["Si", 0.2371, 0.0861, 0.4761], ["O", 0.1891, 0.0956, 0.174], ["O", 0.8901, 0.8439, 0.9016], ["Ge", 0.3549, 0.0262, 0.6849], ["Si", 0.9184, 0.5324, 0.4314], ["O", 0.2944, 0.9434, 0.7841], ["O", 0.5371, 0.2182, 0.2519], ["O", 0.2426, 0.5487, 0.3851], ["O", 0.5249, 0.2896, 0.4572], ["Si", 0.857, 0.1975, 0.2388], ["Ge", 0.3889, 0.7161, 0.6632], ["O", 0.5864, 0.1477, 0.0505], ["O", 0.2516, 0.5375, 0.9569], ["O", 0.3699, 0.2073, 0.112], ["O", 0.0163, 0.0916, 0.6697], ["O", 0.4951, 0.9674, 0.6468], ["Si", 0.7318, 0.134, 0.8218], ["O", 0.2427, 0.8887, 0.1886], ["Ge", 0.0341, 0.7067, 0.5581], ["O", 0.0618, 0.7362, 0.6979], ["Si", 0.1867, 0.9952, 0.2519], ["O", 0.5987, 0.8258, 0.1637], ["O", 0.585, 0.4263, 0.2909], ["Si", 0.9991, 0.9042, 0.9572], ["O", 0.7859, 0.2275, 0.1315], ["O", 0.053, 0.6172, 0.0476], ["O", 0.6918, 0.1706, 0.6961], ["Si", 0.2793, 0.6701, 0.4295], ["O", 0.6215, 0.0536, 0.8399], ["Si", 0.2182, 0.7657, 0.223], ["O", 0.3345, 0.1771, 0.4824], ["N", 0.359, 0.3571, 0.3553], ["Ge", 0.4836, 0.8979, 0.088], ["O", 0.1286, 0.4096, 0.8232], ["Si", 0.2443, 0.1608, 0.0747], ["O", 0.1615, 0.4166, 0.2202], ["O", 0.8571, 0.0663, 0.2393], ["N", 0.4318, 0.1543, 0.7168], ["N", 0.6144, 0.5851, 0.1207], ["O", 0.085, 0.7528, 0.264], ["O", 0.9363, 0.6043, 0.3221], ["O", 0.1522, 0.2579, 0.0499], ["Si", 0.3828, 0.2984, 0.4812], ["Ge", 0.5264, 0.5461, 0.2383], ["Si", 0.646, 0.6894, 0.6842], ["Ge", 0.6751, 0.7204, 0.095], ["O", 0.9884, 0.2483, 0.2294], ["Ge", 0.2012, 0.7081, 0.7583], ["O", 0.8709, 0.4073, 0.807], ["N", 0.8584, 0.6308, 0.883], ["Si", 0.2801, 0.4551, 0.2902], ["O", 0.8681, 0.8525, 0.2702], ["O", 0.24, 0.5676, 0.7448], ["O", 0.3504, 0.3529, 0.6015], ["Si", 0.1843, 0.6445, 0.0071], ["Ge", 0.2038, 0.9728, 0.8979], ["O", 0.1709, 0.7284, 0.4968], ["N", 0.9213, 0.7811, 0.4812], ["Si", 0.9814, 0.0955, 0.8007], ["O", 0.5478, 0.6497, 0.3402], ["O", 0.7433, 0.7669, 0.7485]]}, "run_times": ["r²SCAN and HSE06 on the channel's crystal in our DFT code (4 atoms): 11 s on 16 vCPUs (Intel Xeon).", "melt, quench and vibrations of the glass with PET-MAD, 6 runs (118 atoms): 2,638 to 5,033 s each on 4 vCPUs (AMD EPYC).", "r²SCAN relaxation of the glass in our DFT code, 6 runs (118 atoms): 192 to 680 s each on 16 vCPUs (AMD EPYC, Intel Xeon).", "levels of the glass in our DFT code, once with HSE06 and twice with dielectric-dependent PBE0, 6 runs (118 atoms): 280 to 522 s each on 16 vCPUs (AMD EPYC, Intel Xeon).", "melt and quench of the insulator on the channel with PET-MAD, 10 runs (303 atoms): 642 to 4,480 s each on 16 vCPUs (AMD EPYC, Intel Xeon).", "r²SCAN relaxation of the stack in our DFT code, 10 runs (393 atoms): 382 to 1,134 s each on 16 vCPUs (AMD EPYC, Intel Xeon)."]}